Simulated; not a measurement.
{"material": "amorphous SiO₂/largely crystalline HfO₂ with an oxide layer of 50% Al and 50% Zr", "family": "dipole layers between amorphous silica and largely crystalline hafnia", "design": {"dopant": "Al", "codopant": "Zr", "share": 50}, "added_cations_1e14_per_cm2": {"Al": 3.63, "Zr": 3.63}, "method": "Learned potentials made this structure. NEP89 quenched the two films, and PET-MAD relaxed them, and then, with every mass set to 25 u, melted the middle of the stack at 5000 K, held it at 3200 K for 4.5 ps, cooled it to 1400 K in 9 ps and then to 100 K, and relaxed it. r²SCAN at 500 eV (PAW, Γ point, dipole correction) then relaxed it for up to 12 steps, towards 0.12 eV/Å. Atoms tagged 0 stayed where the potentials put them, and those tagged 2 moved as one body. The undoped stacks' and crystalline oxides' values were calculated beforehand in the DFT code, with the same PAW files. A threshold shift is the vacuum step of a blank, which is the same stack with a layer of HfO₂, less this stack's.", "check_against_measurements": "This method missed its check: for six elements, differences between mean shifts were 0.32 V off, where 0.25 was allowed and predicting no change gives 0.44. That supports a large change's direction, and not its size. The other quantities are unchecked. Measured with Al alone, in other stacks: +40 mV for each 10¹⁴/cm² (Suarez-Segovia et al., IEEE Electron Device Letters), and +0.12 V for 0.56 nm of its oxide (Zheng et al., IEEE Transactions on Electron Devices, 2022). No measured shift was compared for Zr.", "limits": "There is no silicon channel, gate metal or fixed charge, and the layer was put at the interface by hand. The potentials have no explicit long-range electrostatics. PET-MAD's energies favour large dipoles more than r²SCAN's do, so it probably exaggerates differences between layers. The slab's free faces can set its gap. The melt's height is fixed by an assumed volume for each oxide, which the added thickness mostly repeats.", "note": "This is one small glass. Its step scatters from glass to glass by 0.6 to 1.2 V, depending on the layer, so only the mean of many is a prediction. A state's shares are as the DFT code divides it among the atoms, and another division would give other shares.", "zero_of_the_shifts": "The blank only adds HfO₂ to HfO₂, which should shift nothing, yet its vacuum step lies 0.26 ± 0.05 V from that of the stack with no layer, for an unknown cause. So the zero of these shifts is unsure by about that much, and those from the blank were mostly more negative than the measured ones.", "threshold_shift_of_all_cells_V": {"mean": 0.092, "standard_error": 0.076, "cells": 128, "mean_from_the_stack_with_no_layer": 0.357}, "r2SCAN": {"vacuum_step_hafnia_less_silica_eV": -1.609, "slab_gap_eV": 4.285, "highest_filled_state_shares": {"O": 0.95, "Si": 0.0, "Hf": 0.03, "Al": 0.02, "Zr": 0.0}, "lowest_empty_state_shares": {"O": 0.39, "Si": 0.0, "Hf": 0.34, "Al": 0.0, "Zr": 0.27}, "threshold_shift_V": 0.582, "largest_force_left_eV_per_angstrom": 0.114, "dopants": {"Al": {"effective_coordination_number": 4.13, "oxygen_bond_angstrom": 1.803, "share_of_its_oxygens_on_Si": 0.38, "share_of_its_oxygens_on_Hf": 0.75}, "Zr": {"effective_coordination_number": 6.11, "oxygen_bond_angstrom": 2.131, "share_of_its_oxygens_on_Si": 0.17, "share_of_its_oxygens_on_Hf": 0.87}}, "Si_O_Si_bridges": 43, "oxygens_on_one_Si": 10, "O_O_bonds": 0}, "structure_from_the_learned_potentials": {"cell_angstrom": [10.5, 10.5, 29.0], "elements": "O Si O Si O O O O O O Si O Si O O O O Si O Si O O O Si O O Si O O O O Si Si Si O O Si O Si O O O O O O O Si Si Si O Si O Si Si O Si O O O O Si O Si Si O O O O O O Si O O Hf O O O O O O O Hf O O Hf O O Hf Hf Hf Hf O O O O O Hf O O O O O Hf O Hf Hf Hf O Hf O Hf Hf O O O Hf O Hf Hf O O O O Hf O O O O O O Hf O O Hf O O Hf O O Hf Hf O O O O O O O O O O Al O O O Al Zr O Zr O Zr Zr O O Al Al", "tags": "1000110001011011010110111001100111110001110011100010011110000100000001001121121222111222111222112121122121211221121121122122122221122211211222111111111111111111111111", "positions_angstrom": [[1.25, 3.331, 10.351], [8.499, 0.38, 6.561], [6.005, 5.307, 8.153], [9.253, 5.872, 7.096], [5.308, 1.799, 11.855], [6.789, 3.352, 10.112], [2.183, 1.842, 8.341], [8.112, 10.235, 8.004], [0.698, 2.908, 6.421], [6.836, 8.647, 9.115], [9.8, 2.844, 7.268], [9.358, 5.514, 12.597], [0.987, 1.938, 9.487], [5.594, 0.103, 7.534], [1.586, 6.707, 15.848], [9.464, 0.374, 12.039], [1.512, 9.627, 8.01], [4.322, 8.033, 12.325], [10.091, 1.973, 8.605], [8.262, 7.908, 9.504], [4.485, 4.469, 9.92], [7.318, 10.379, 5.549], [6.462, 0.484, 10.169], [4.502, 5.118, 11.421], [6.886, 0.104, 12.927], [7.854, 5.862, 6.263], [1.434, 7.113, 6.246], [7.256, 6.097, 13.627], [2.594, 8.144, 9.979], [1.994, 0.681, 5.981], [9.397, 4.352, 7.634], [8.258, 6.697, 12.408], [10.239, 9.973, 10.972], [1.533, 4.454, 11.539], [8.594, 8.212, 12.948], [4.822, 9.477, 11.673], [5.011, 2.874, 6.346], [5.503, 6.865, 6.045], [4.252, 7.87, 6.053], [4.835, 6.71, 11.5], [0.576, 8.708, 11.592], [9.286, 9.11, 9.953], [9.069, 6.907, 8.359], [4.816, 9.271, 5.337], [7.95, 6.929, 10.826], [1.181, 6.033, 11.093], [6.376, 3.03, 11.672], [2.5, 8.381, 8.402], [2.096, 2.129, 6.737], [8.59, 2.023, 6.538], [1.685, 7.599, 11.247], [5.71, 4.23, 5.765], [5.738, 3.947, 9.029], [8.458, 8.707, 14.472], [7.737, 2.785, 12.539], [5.845, 0.251, 11.692], [8.252, 7.8, 19.862], [1.685, 7.072, 7.866], [0.053, 6.23, 6.128], [9.991, 10.393, 6.255], [1.025, 9.971, 6.48], [5.671, 4.36, 12.253], [6.66, 10.376, 8.716], [6.28, 5.552, 6.552], [3.852, 8.416, 7.52], [5.303, 1.534, 5.464], [3.381, 3.003, 6.312], [5.571, 2.79, 7.89], [1.128, 8.597, 5.652], [0.912, 3.798, 12.879], [5.718, 0.02, 5.911], [2.946, 6.941, 5.561], [1.286, 5.386, 20.018], [10.011, 1.042, 15.954], [6.466, 9.202, 21.843], [4.875, 7.845, 19.49], [4.309, 0.306, 14.956], [6.463, 3.956, 21.844], [5.007, 5.853, 15.658], [8.216, 3.629, 23.655], [8.216, 8.881, 23.656], [4.714, 5.07, 22.138], [4.712, 0.208, 19.967], [4.672, 8.552, 16.421], [10.049, 6.497, 19.567], [9.964, 9.204, 21.839], [1.222, 1.187, 23.602], [8.214, 10.318, 22.129], [10.255, 6.129, 16.237], [2.889, 1.591, 19.573], [6.543, 6.532, 19.501], [9.968, 1.229, 21.648], [4.716, 1.187, 23.602], [2.962, 3.957, 21.845], [4.687, 5.385, 20.081], [1.184, 0.016, 19.829], [4.716, 10.317, 22.13], [8.078, 4.931, 15.872], [1.213, 3.627, 23.663], [6.456, 10.158, 18.057], [3.418, 5.546, 17.918], [6.465, 6.48, 21.653], [2.964, 7.733, 23.234], [9.715, 10.414, 17.9], [2.964, 2.48, 23.23], [2.807, 1.161, 15.834], [9.965, 2.483, 23.23], [7.081, 7.396, 17.596], [9.98, 1.483, 19.394], [1.21, 8.88, 23.657], [1.215, 5.068, 22.137], [6.806, 6.536, 15.644], [8.925, 2.162, 14.544], [2.967, 1.234, 21.642], [1.016, 1.682, 14.812], [4.59, 9.41, 18.292], [4.71, 3.627, 23.658], [2.845, 6.686, 19.612], [3.472, 6.848, 16.356], [9.968, 3.952, 21.844], [8.208, 1.19, 23.6], [4.381, 2.808, 19.135], [1.221, 6.44, 23.606], [1.214, 10.32, 22.129], [8.179, 0.039, 19.933], [2.969, 6.483, 21.65], [2.963, 9.208, 21.848], [9.964, 6.479, 21.653], [8.217, 6.439, 23.608], [1.191, 2.518, 19.36], [6.57, 1.304, 19.428], [6.463, 1.23, 21.644], [4.716, 8.877, 23.656], [6.466, 7.731, 23.234], [9.858, 5.23, 17.961], [8.212, 5.263, 19.936], [9.965, 7.736, 23.232], [2.836, 3.125, 15.514], [6.754, 2.395, 17.814], [6.463, 2.482, 23.228], [8.217, 5.069, 22.135], [4.715, 6.437, 23.612], [0.021, 4.445, 15.146], [1.236, 10.338, 16.404], [1.146, 7.85, 19.799], [9.053, 10.163, 14.767], [2.812, 8.142, 17.989], [3.24, 0.517, 17.832], [9.604, 2.387, 17.459], [8.319, 2.597, 19.775], [9.042, 7.471, 15.374], [5.252, 9.34, 14.914], [2.73, 7.783, 12.465], [6.292, 4.966, 18.153], [10.04, 7.836, 17.85], [4.669, 4.417, 18.585], [8.741, 4.204, 13.989], [6.937, 8.692, 15.096], [8.194, 9.032, 18.345], [0.825, 0.558, 10.326], [8.121, 3.828, 18.127], [1.048, 9.256, 18.206], [3.085, 4.653, 12.005], [4.78, 8.062, 13.854], [1.381, 3.416, 14.526], [8.374, 1.088, 13.165]]}, "structure_after_r2SCAN": {"cell_angstrom": [10.5, 10.5, 29.0], "elements": "O Si O Si O O O O O O Si O Si O O O O Si O Si O O O Si O O Si O O O O Si Si Si O O Si O Si O O O O O O O Si Si Si O Si O Si Si O Si O O O O Si O Si Si O O O O O O Si O O Hf O O O O O O O Hf O O Hf O O Hf Hf Hf Hf O O O O O Hf O O O O O Hf O Hf Hf Hf O Hf O Hf Hf O O O Hf O Hf Hf O O O O Hf O O O O O O Hf O O Hf O O Hf O O Hf Hf O O O O O O O O O O Al O O O Al Zr O Zr O Zr Zr O O Al Al", "tags": "1000110001011011010110111001100111110001110011100010011110000100000001001121121222111222111222112121122121211221121121122122122221122211211222111111111111111111111111", "positions_angstrom": [[1.263, 3.426, 10.177], [8.499, 0.38, 6.561], [6.005, 5.307, 8.153], [9.253, 5.872, 7.096], [5.354, 1.777, 11.877], [6.785, 3.366, 10.127], [2.183, 1.842, 8.341], [8.112, 10.235, 8.004], [0.698, 2.908, 6.421], [6.821, 8.664, 9.101], [9.8, 2.844, 7.268], [9.567, 5.295, 12.012], [0.99, 1.966, 9.452], [5.594, 0.103, 7.534], [2.24, 6.972, 15.478], [9.37, 0.322, 11.86], [1.512, 9.627, 8.01], [4.341, 8.007, 12.297], [10.091, 1.973, 8.605], [8.248, 7.908, 9.445], [4.466, 4.44, 9.926], [7.318, 10.379, 5.549], [6.492, 0.475, 10.181], [4.479, 5.063, 11.436], [6.888, -0.013, 12.969], [7.854, 5.862, 6.263], [1.434, 7.113, 6.246], [7.781, 5.872, 13.483], [2.712, 8.178, 9.963], [1.994, 0.681, 5.981], [9.397, 4.352, 7.634], [8.529, 6.533, 12.151], [10.261, 9.973, 10.855], [1.493, 4.501, 11.388], [9.046, 8.013, 12.662], [4.865, 9.442, 11.649], [5.011, 2.874, 6.346], [5.503, 6.865, 6.045], [4.252, 7.87, 6.053], [4.804, 6.659, 11.503], [0.696, 8.8, 11.49], [9.343, 9.054, 9.865], [9.069, 6.907, 8.359], [4.816, 9.271, 5.337], [7.886, 6.899, 10.709], [1.304, 6.101, 10.974], [6.414, 3.025, 11.698], [2.5, 8.381, 8.402], [2.096, 2.129, 6.737], [8.59, 2.023, 6.538], [1.768, 7.659, 11.197], [5.71, 4.23, 5.765], [5.738, 3.947, 9.029], [8.898, 8.58, 14.16], [7.78, 2.705, 12.518], [5.857, 0.237, 11.682], [8.942, 7.95, 19.522], [1.685, 7.072, 7.866], [0.053, 6.23, 6.128], [9.991, 10.393, 6.255], [1.025, 9.971, 6.48], [5.65, 4.326, 12.274], [6.66, 10.376, 8.716], [6.28, 5.552, 6.552], [3.852, 8.416, 7.52], [5.303, 1.534, 5.464], [3.381, 3.003, 6.312], [5.571, 2.79, 7.89], [1.128, 8.597, 5.652], [0.847, 3.692, 12.661], [5.718, 0.02, 5.911], [2.946, 6.941, 5.561], [1.991, 5.559, 19.617], [10.523, 1.029, 15.594], [7.172, 9.376, 21.427], [5.56, 8.043, 19.135], [4.737, 0.345, 14.498], [7.17, 4.13, 21.428], [5.572, 5.968, 15.334], [8.923, 3.804, 23.239], [8.922, 9.055, 23.24], [5.42, 5.244, 21.722], [5.4, 0.464, 19.55], [5.398, 8.871, 16.091], [10.75, 6.645, 19.163], [10.671, 9.378, 21.424], [1.929, 1.361, 23.187], [8.921, 10.492, 21.714], [10.988, 6.286, 15.895], [3.558, 1.797, 19.146], [7.22, 6.699, 19.106], [10.674, 1.403, 21.233], [5.423, 1.361, 23.186], [3.668, 4.131, 21.429], [5.425, 5.525, 19.627], [1.877, 0.187, 19.451], [5.423, 10.491, 21.715], [8.706, 4.776, 15.622], [1.919, 3.801, 23.247], [7.174, 10.334, 17.707], [4.082, 5.83, 17.472], [7.172, 6.654, 21.237], [3.671, 7.907, 22.818], [10.405, 10.548, 17.557], [3.671, 2.654, 22.814], [3.317, 1.216, 15.423], [10.672, 2.657, 22.815], [7.748, 7.6, 17.27], [10.679, 1.638, 19.005], [1.917, 9.054, 23.241], [1.921, 5.242, 21.721], [7.423, 6.384, 15.552], [9.296, 2.116, 14.309], [3.674, 1.408, 21.227], [1.461, 1.751, 14.458], [5.271, 9.61, 17.936], [5.417, 3.802, 23.242], [3.555, 6.865, 19.173], [4.158, 7.216, 15.83], [10.674, 4.126, 21.428], [8.914, 1.364, 23.184], [4.902, 3.071, 18.565], [1.928, 6.614, 23.191], [1.92, 10.494, 21.714], [8.898, 0.187, 19.564], [3.676, 6.657, 21.234], [3.67, 9.382, 21.432], [10.671, 6.653, 21.237], [8.923, 6.613, 23.192], [1.844, 2.698, 18.949], [7.301, 1.45, 19.043], [7.17, 1.404, 21.228], [5.423, 9.051, 23.24], [7.172, 7.905, 22.819], [10.579, 5.357, 17.595], [8.861, 5.406, 19.5], [10.672, 7.91, 22.816], [3.366, 3.163, 15.019], [7.37, 2.608, 17.478], [7.169, 2.656, 22.812], [8.923, 5.243, 21.719], [5.422, 6.611, 23.196], [0.65, 4.612, 14.844], [1.793, 10.339, 15.936], [1.835, 8.01, 19.377], [9.346, 10.098, 14.517], [3.524, 8.362, 17.603], [3.796, 0.642, 17.433], [10.247, 2.471, 17.037], [9.029, 2.737, 19.377], [9.567, 7.417, 15.085], [5.854, 9.464, 14.434], [2.752, 7.807, 12.466], [6.956, 5.233, 17.585], [10.71, 7.986, 17.469], [5.31, 4.661, 18.045], [9.305, 4.136, 13.684], [7.35, 8.425, 14.626], [8.891, 9.173, 18.012], [0.848, 0.607, 10.313], [8.822, 3.961, 17.694], [1.75, 9.419, 17.823], [3.033, 4.601, 12.024], [4.827, 8.095, 13.83], [1.855, 3.468, 14.171], [8.462, 1.047, 13.108]]}, "run_times": ["melt and quench of 2 cells with the learned potential PET-MAD, 64 runs (166 atoms): 2,160 to 4,729 s each on 4 vCPUs (Intel Xeon).", "r²SCAN relaxation, 128 runs (166 atoms): 83 to 837 s each on 16 vCPUs (AMD EPYC, Intel Xeon).", "HSE06 single point, 4 runs (166 atoms): 379 to 714 s each on 16 vCPUs (AMD EPYC, Intel Xeon)."]}